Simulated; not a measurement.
{"film": "amorphous Ga–Zn oxide (Ga:Zn = 1:2)", "defect": "one added H", "method": "Plane-wave PAW DFT in VASP 6.6.1, with the potentials In_d, Ga_d_GW, Zn, O and H, at 450 eV, in a periodic amorphous cell of about 72 metal atoms, made self-consistent at the one k-point (¼, ¼, ¼). Each run begins with a rough one in PBEsol, which in a charged cell gives a BRMIX warning, as it starts from neutral atoms. Every run is a single point at a structure that r²SCAN relaxed in our DFT code, in a cell that a learned potential had quenched. A defect's structure is a minimum from a search about one site. It needn't be the lowest there, nor its charge the stable one. The cell has one defect for about 100 O, and a uniform background cancels any charge. Its O are matched to the perfect film's by the least movement, which also names any vacant site, and a distance from the defect is from the nearest of that site and its H. r²SCAN and LAK are meta-GGAs, and HSE06 is a screened hybrid. A shift is a core electron's binding energy, as XPS sees it, less its element's mean in the perfect cell. An initial-state shift has no hole, and is that of the depth of r²SCAN's 1s level, for the metals too. A shift with the hole comes from the cost in total energy of taking an electron from one atom's O 1s, In 3d, Ga 2p or Zn 2p shell and out of the cell, while the valence electrons relax, without spin, and the atoms and the other core electrons are held. That cost less the 1s level's depth is set against its mean over eight O, or two atoms of that metal, drawn at random from the perfect cell, and the difference is added to the initial-state shift. A defect's cell is aligned with the perfect one on the levels of the half of the atoms that lie furthest from the defect. The atoms described are any hydroxyl's O, the nearest metal to any H on metal and, where electrons are trapped, the nearby metal or pair of metals whose spheres gain most s electrons in r²SCAN. Beside an H, those must also match the metals that hold the electrons in our DFT code. If that leaves no O or no metal, the most changed one is added, which is that within 4 Å whose 1s level the defect moves most, up or down. In, Ga and Zn count as bonded to O within 2.65, 2.35 and 2.5 Å, and to H within 2.45, 2.2 and 2.25, and H to O within 1.3.", "film's_making": "The film is modelled by 7 cubic, periodic and stoichiometric cells of 156 atoms, with no surface and no hydrogen of their own. A learned potential cooled each from a melt, at 30 K/ps from 1,900 to 700 K, at no pressure. Most compositions were cooled more slowly, but those like this one then tend to crystallise. 1 more of this film's cells was dropped for beginning to crystallise. r²SCAN relaxed the cells to zero pressure, though a cube keeps a shear stress of about 1 GPa, and aged them: it put a vacancy (neutral, and +2) or a proton at each O, or a hydride beside each metal atom, relaxed, undid that and relaxed again, and kept any form that was over 0.04 eV lower with no O–O or metal–metal bond. A wider search can still find lower ones. A sputtered or ALD film isn't made so, and its structure may differ.", "known_errors": "An initial-state shift can have the wrong sign beside a defect: in our first 450 or so defects, r²SCAN's hole added 0.4 to 1.0 eV at a hydroxyl, and took 0.3 to 1.0 eV from a metal with trapped electrons, 0.2 ± 0.1 from a hydride's metal and 0.1 ± 0.2 from an O beside a vacancy. Beside a charged defect that was alone, with no free carriers, the shifts would be roughly 0.2 eV higher for each positive charge and lower for each negative one, which can be 100% of them, and that isn't added. The few drawn atoms leave the zero of the shifts with a hole unsure by about 0.04 eV, or 8% of a shift of 0.5 eV. In five defects' cells, a cutoff of 600 eV or four k-points moved r²SCAN's shifts by at most 0.01 eV, or 2% of their mean size. Between gases, such shifts were within about 5% of those of PySCF with all electrons, though each metal had only two or three gases. No larger cell was tried, and no second code has repeated a film.", "lab_check": "Against hydroxyls' measured O 1s shifts in eight crystalline hydroxides and oxyhydroxides, r²SCAN's were 14% (0.16 eV) off on average, mostly too small, which passes our bar of 25%. LAK's and HSE06's were 12% off. In amorphous InGaZnO₄, ZnGa₂O₄ and ZnAl₂O₄, seven separations of O 1s from a metal's line, less the same in that metal's own oxide, were 92% (0.23 eV) off in r²SCAN, which misses that bar, though the sources themselves scatter by 0.1 to 0.3 eV. The shifts of metal–metal bonds in GaSe and InSe had the right sign and were 33% too small, but are too few for a test. No shift at a vacancy or a hydride was checked.", "series": "XPS shifts: added H atoms in amorphous Ga–Zn oxide (Ga:Zn = 1:2)", "cell": {"name": "cell 2, site 108", "atoms_with_no_defect": "Ga24 Zn48 O84", "side_Å": 12.45, "film's_density_g/cm³": 5.14}, "charge": "−1", "hydrogen_is": "H on metal", "atoms_within_4_Å_of_the_defect_or_described_below,_by_their_numbers_in_this_cell,_xyz_in_Å": "H 156: 0.00 0.00 0.00; Zn 59: 0.99 -1.13 0.54; Zn 25: -1.32 0.00 0.96; O 94: 0.86 0.13 -2.25; Zn 44: 0.92 1.89 -1.49; Zn 60: -0.94 -0.49 -2.58; O 124: -0.90 0.33 2.75; O 120: -0.68 2.74 -0.74; O 117: -2.93 0.37 0.12; O 81: 2.50 -1.52 -0.60; O 84: 0.37 -3.04 0.25; O 122: -1.87 -1.87 -1.60; O 136: 1.18 2.44 1.57; O 146: 1.40 -1.65 2.33; Zn 33: 0.78 1.32 3.19; Zn 68: -0.42 3.35 1.20; Ga 23: -0.95 -3.30 -1.02; O 155: 2.85 2.15 -0.79; Zn 45: -2.93 2.30 0.09; Ga 20: 2.53 -0.53 -2.74; Ga 2: 1.90 -3.20 -1.23", "about_this_form": ["This form came from a search for H on metal, which usually isn't the lowest at this charge: in r²SCAN a hydroxyl beside a metal–metal bond is often lower.", "The film doesn't go back once this defect is undone, so its changes include a lasting rearrangement."], "atoms": [{"line": "O 1s of atom 94", "is": "the most changed O within 4 Å", "neighbours_(and_how_many_O_each_metal_has)": "Ga at 1.86 Å (4 O), Zn at 1.91 Å (4 O), Zn at 1.93 Å (4 O)", "from_the_defect_Å": 2.41, "in_the_perfect_film": "Zn at 1.93 Å (4 O), Zn at 1.97 Å (4 O), Zn at 2.03 Å (4 O), Ga at 2.15 Å (5 O)", "moved_from_there_Å": 0.95, "initial-state_shift_in_r²SCAN_eV": -0.21, "of_which_the_change_from_the_perfect_film_eV": -0.62, "shift_with_the_hole_eV": {"r²SCAN": -0.15, "LAK": -0.15, "HSE06": -0.15}}, {"line": "Zn 2p of atom 59", "is": "the nearest metal to an H on metal", "neighbours": "O at 1.91, 1.93 and 2.03 Å; H at 1.60 Å; nearest metal Zn at 2.61 Å", "from_the_defect_Å": 1.6, "in_the_perfect_film": "O at 1.94, 1.96, 1.97 and 1.98 Å; nearest metal Zn at 2.82 Å", "moved_from_there_Å": 0.25, "initial-state_shift_in_r²SCAN_eV": 0.47, "of_which_the_change_from_the_perfect_film_eV": 0.25, "shift_with_the_hole_eV": {"r²SCAN": -0.02, "LAK": -0.1, "HSE06": -0.05}}], "other_atoms_within_4_Å": {"columns": "the atom (and its neighbours), its distance from the defect in Å, its initial-state shift in r²SCAN, and the change in that from the perfect film, in eV", "rows": ["Zn 25 (2 O and 1 H, was 4 O) 1.64 0.85 0.52", "Zn 44 (4 O) 2.57 0.18 -0.15", "Zn 60 (4 O) 2.79 -0.07 -0.04", "O 124 (GaZn2) 2.91 -0.58 0.01", "O 120 (GaZn3) 2.92 0.10 0.11", "O 117 (Zn3, was Zn4) 2.96 -0.57 -0.51", "O 81 (GaZn2, was Ga2Zn2) 2.99 -0.24 -0.44", "O 84 (Ga3Zn, was Ga2Zn2) 3.07 -0.17 -0.17", "O 122 (GaZn2) 3.09 -0.02 0.48", "O 136 (GaZn2) 3.13 -0.43 -0.33", "O 146 (GaZn2) 3.18 -0.58 -0.41", "Zn 33 (4 O) 3.54 -0.20 -0.15", "Zn 68 (4 O) 3.58 0.03 -0.05", "Ga 23 (4 O) 3.58 0.07 0.31", "O 155 (GaZn3) 3.66 0.22 -0.13", "Zn 45 (5 O, was 4 O) 3.72 0.20 0.38", "Ga 20 (4 O, was 5 O) 3.77 0.11 -0.03", "Ga 2 (5 O, was 4 O) 3.92 0.16 -0.03"]}, "initial-state_shifts_in_r²SCAN_of_the_cell's_84_O": {"mean_change_from_the_perfect_film_of_the_10_within_4_Å_eV": -0.2, "greatest_eV": {"here": 0.93, "at_the_same_sites_in_the_perfect_film": 0.9}, "number_over_+0.8_eV": {"here": 1, "at_the_same_sites_in_the_perfect_film": 3}}, "rough_addition_to_the_shifts_beside_the_defect_if_it_were_alone,_with_no_background_or_free_carriers,_as_a_point_charge_in_the_film's_calculated_static_permittivity_eV": -0.25, "mean_seconds_for_one_hole_on_16_vCPUs,_with_the_last_two_starting_from_r²SCAN's_orbitals": {"the start in PBEsol": 210, "r²SCAN": 274, "LAK": 370, "HSE06": 2164}, "run_times": ["r²SCAN ground state, with core levels and field gradients, in VASP, 2 runs (156 to 157 atoms): 449 to 499 s each on 16 vCPUs (Intel Xeon).", "single points with a core hole in r²SCAN, then LAK, then HSE06, in VASP, 2 runs (157 atoms): 2,900 to 3,140 s each on 16 vCPUs (AMD EPYC, Intel Xeon).", "LAK ground state, with core levels and field gradients, in VASP (157 atoms): 645 s on 16 vCPUs (AMD EPYC).", "HSE06 ground state, with core levels and field gradients, in VASP (157 atoms): 3,468 s on 16 vCPUs (AMD EPYC)."]}